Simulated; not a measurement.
{"formula": "Au4InP10", "space_group": "R3m", "property": "Mössbauer parameters", "of": {"nucleus": "197Au"}, "method": {"name": "r²SCAN", "program": "dft", "known_error": "Those of linear gold(I) were 11 to 38% too small, and those of square-planar gold(III) up to 1.9 mm/s off, most of all where the measured one is near zero."}, "notes": ["Spin–orbit coupling is left out, which can move the gradients at and beside Au and In. In our tests it moved some heavy elements' by next to nothing, and Bi's in Bi₂Se₃ by over half.", "Where the asymmetry is near 1, the signs and Vzz's axis say little."], "values": {"sites": {"Au1": {"isomer_shift_mm_per_s": null, "quadrupole_splitting_mm_per_s": -0.24, "Vzz_1e21_V_per_m2": -2.26, "asymmetry": 0, "Vzz_axis": "along c (towards a neighbouring P)"}, "Au2": {"isomer_shift_mm_per_s": null, "quadrupole_splitting_mm_per_s": 0.69, "Vzz_1e21_V_per_m2": 5.86, "asymmetry": 0.86, "Vzz_axis": "at right angles to c"}}}, "structure": {"cell": {"a": 7.376, "c": 18.516}, "sites": [["Au", "3a", 0, 0, 0], ["Au", "9b", 0.1306, 0.8694, 0.4648], ["In", "3a", 0, 0, 0.5873], ["P", "3a", 0, 0, 0.1287], ["P", "9b", 0.158, 0.842, 0.3304], ["P", "9b", 0.1702, 0.8298, 0.8338], ["P", "9b", 0.1741, 0.8259, 0.9531]], "relaxed_in": "r²SCAN", "starting_structure": "a guess, made by putting other elements into another crystal's structure, and relaxing or resizing it with learned potentials"}, "ground_state": {"method": "r²SCAN", "program": "dft", "energy_above_hull_meV_per_atom": 18, "magnetic_order": "none"}, "notes_on_the_results": {"notes": ["The parameters are for atoms at rest. Velocities are for the γ ray of 77.3 keV. The splitting has the sign of eQVzz, for the ground level's tabulated quadrupole moment Q of +547 mb (Stone, IAEA, INDC(NDS)-0833, 2021). A site's number counts its element's sites in the structure's order.", "At Au1 the isomer shift comes out as +1.58 mm/s.", "At Au2 the isomer shift comes out as +0.88 mm/s.", "By Löwdin's projections in the DFT code, Au1's d orbitals hold 9.61 electrons, and dxy + dx²−y² − (dxz + dyz)/2 − dz² is 0.00, with z along the axis of Vzz; Au2's d orbitals hold 9.61 electrons, and dxy + dx²−y² − (dxz + dyz)/2 − dz² is +0.03, with z along the axis of Vzz. These counts move charge from anions to cations, so they compare only between sites with like neighbours, and to about 0.03 electron. A positive imbalance makes Vzz more positive, but uneven p orbitals, which aren't counted, often outweigh it.", "The isomer shift is against a source in Pt, from the density at the nucleus by a straight line that is fitted to the measured shifts of 12 sites. It misses those by nearly a fifth of their range, so the shift isn't given as a value."]}, "run_times": {"this_property": ["r²SCAN single point with electric field gradients (15 atoms, 9×9×9 k-mesh): 91 s on 4 vCPUs (Intel Xeon).", "r²SCAN single point with electric field gradients on a coarser k-mesh as a check (15 atoms, 7×7×7 k-mesh): 32 s on 4 vCPUs (Intel Xeon).", "r²SCAN single point (15 atoms, 7×7×7 k-mesh): 13 s on 16 vCPUs (AMD EPYC).", "Together these used 12 vCPU-minutes."]}}